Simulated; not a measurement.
{"formula": "MoNi6Ga", "space_group": "P4/mmm", "property": "orbital make-up of the electronic states", "method": {"name": "r²SCAN, with Löwdin's projections of the states", "program": "our DFT code", "known_error": "In our tests on 61 crystals, our DFT code and VASP agreed within 0.05 eV on a centre and 1 point on a share nine times in ten, but another choice of orbitals often changes a share by 10 to 60% of itself, and typically moves a centre by 0.1 eV, or by 0.3 for an early metal's d and 0.7 for a metal's p."}, "notes": ["Our DFT code projects the states on free atoms' orbitals, made orthogonal by Löwdin's method, and our own script averages over energy, so counts and shares are approximate.", "A shell's centre is the mean energy of the middle 80% of its filled states, over all its element's atoms, and its marks are the means around their 10% and 90% points. Its count includes its share of the bonds, so a formally empty shell has one too.", "Energies are from the Fermi level, and states are counted down to −12 eV, or −17 for Mo 4d, Ga 4s and Ga 4p. A shell may have gaps between its marks, so its centre is a mean and needn't be a level. Weight in a distant band can pull a mark far out, and the centre too.", "Densities of states are of both spins, and are converged to about 5%, except beside narrow peaks and in dips. Those at the Fermi level are averaged over about 0.1 eV, so beside a steep edge they take in its tail.", "The rest of the states lies in shells that aren't named, such as most elements' outer s, or in no orbital, as between the atoms. Most metals' empty p shells aren't projected on, so their neighbours' counts and shares take in part of that weight."], "structure": {"cell": {"a": 3.563, "c": 7.125}, "sites": [["Mo", "1a", 0, 0, 0], ["Ni", "1c", 0.5, 0.5, 0], ["Ni", "1d", 0.5, 0.5, 0.5], ["Ni", "4i", 0, 0.5, 0.2493], ["Ga", "1b", 0, 0, 0.5]], "relaxed_in": "r²SCAN", "starting_structure": "a calculated one from the Alexandria database"}, "values": {"filled_shells": {"Mo 4d": {"electrons_per_atom": 5.3, "centre_eV": -3.88, "lower_mark_eV": -5.7, "upper_mark_eV": -1.1}, "Ni 3d": {"electrons_per_atom": 8.8, "centre_eV": -2.4, "lower_mark_eV": -4.3, "upper_mark_eV": -1.0}, "Ga 4s": {"electrons_per_atom": 1.3, "centre_eV": -7.87, "lower_mark_eV": -10.2, "upper_mark_eV": -3.2}, "Ga 4p": {"electrons_per_atom": 2.6, "centre_eV": -4.52, "lower_mark_eV": -7.5, "upper_mark_eV": -1.7}}, "states_at_the_fermi_level_per_eV_per_atom": 0.81, "mean_states_per_eV_per_atom_in_ranges_from_the_fermi_level": {"−1.5 to 0 eV": 1.18, "−0.3 to 0 eV": 0.41, "0 to 0.3 eV": 1.03, "0 to 1.5 eV": 0.76}, "shares_at_the_fermi_level_percent": {"Ni 3d": 59, "Mo 4d": 30, "Ga 4p": 6, "the rest": 4}, "states_at_the_fermi_level_per_eV_per_atom_of_its_element": {"Mo 4d": 1.96, "Ni 3d": 0.63, "Ga 4s": 0.013, "Ga 4p": 0.41}}, "ground_state": {"method": "r²SCAN", "program": "our DFT code", "energy_above_hull_meV_per_atom": 21, "magnetic_order": "none"}, "notes_on_the_results": {"notes": ["Within 1.5 eV of the Fermi level the density of states, per eV and atom and averaged over about 0.1 eV, is highest (2.69) at the lower end of that range. Within 1.5 eV of the Fermi level it is lowest (0.21) at −0.25 eV."]}, "run_times": {"this_property": ["Our DFT code, r²SCAN single point with density of states (8 atoms, 500 k-points, 2,916-point k-mesh for the density of states): 47 s on 4 vCPUs (AMD EPYC)."]}}